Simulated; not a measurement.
{"formula": "Sr2AcSbO6", "space_group": "P2_1/c", "property": "spin–orbit splittings at the band edges", "method": {"name": "r²SCAN with spin–orbit coupling", "program": "dft", "known_error": "In our tests on 11 semiconductors with no atom heavier than tellurium, r²SCAN's split-off energies were typically 5% under the measured ones (in Carrier and Wei, arXiv:cond-mat/0403409), while its gaps are usually too narrow, and its spin splittings have had only one test against measurement (Sakano et al., arXiv:1205.3005)."}, "notes": ["The bands, and so the gap, were made self-consistent with spin–orbit coupling, with no atom moved.", "The crystal has an inversion, which with time reversal keeps every level twofold, so no band's spins are split.", "Coordinates of k are in the reciprocal axes of the conventional cell.", "The remaining notes are on the crystal's structure and ground state.", "The gap in r²SCAN is typically 20 to 30% too narrow, by our tests."], "values": {"r²SCAN_gap_without_the_coupling_eV": 4.06, "r²SCAN_gap_with_the_coupling_eV": 4.0, "valence_top_at": "zone-boundary point k = (0.5, 0, 0)", "conduction_bottom_at": "Γ", "valence_spin_splitting_meV": 0, "valence_spin_splitting_coefficient_α_eV_Å": 0, "conduction_spin_splitting_meV": 0, "conduction_spin_splitting_coefficient_α_eV_Å": 0}, "structure": {"cell": {"a": 5.944, "b": 6.157, "c": 10.367, "beta": 124.53}, "sites": [["Sr", "4e", 0.2612, 0.0469, 0.7469], ["Ac", "2a", 0, 0, 0], ["Sb", "2d", 0.5, 0, 0.5], ["O", "4e", 0.1747, 0.0489, 0.2795], ["O", "4e", 0.2755, 0.6786, 0.0478], ["O", "4e", 0.3937, 0.2318, 0.0652]], "relaxed_in": "r²SCAN", "starting_structure": "a calculated one from the Alexandria database"}, "ground_state": {"method": "r²SCAN", "program": "dft", "energy_above_hull_meV_per_atom": 15, "magnetic_order": "none"}, "notes_on_the_results": {"notes": ["Without the coupling, neither edge is a threefold level that lies clear of the other bands, so no split-off energy is given."]}, "run_times": {"this_property": ["r²SCAN+SOC single point with band energies (20 atoms, 36 k-points, with a search for the band edges over many further k-points): 5.1 min on 16 vCPUs (AMD EPYC)."]}}